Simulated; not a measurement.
{"formula": "Rb2NiF6", "space_group": "Fm-3m", "property": "Seebeck coefficient against doping and temperature", "of": {"carriers": "electrons"}, "method": {"name": "Boltzmann equation at a constant relaxation time, on HSE06's bands with spin–orbit coupling, as our own script fitted them to its levels and r²SCAN's", "program": "The DFT code and BoltzTraP2 26.3.1", "known_error": "In our only tests with gaps over 1 eV in r²SCAN, on three oxides and TiCoSb, whose gaps reach 2.2 eV, it fell short of all 14 measured coefficients, typically by a third."}, "notes": ["BoltzTraP2 interpolated the bands from 20 k-points that symmetry leaves distinct, and misses further points near the edges by about 1 meV.", "Each mass is that of one parabolic band with as many electrons and the same conductivity or Seebeck coefficient.", "While one sign of carrier conducts, the coefficient depends on how the relaxation time changes with energy, and not on its length. The second set of values has scattering in proportion to the density of states, which in doped crystals missed measurements by more, nearly always falling short, and sometimes had the wrong sign.", "Doping only moves the Fermi level in the static crystal's bands, which is crude at 10²¹ per cm³. Phonon drag and polarons are left out, and whether the crystal can be so doped or so heated isn't calculated.", "The remaining notes are on the crystal's structure and ground state.", "In a compound of low-spin Fe, Co or Ni without moments, the gap in r²SCAN+U can be too wide as well as too narrow."], "caution": "Some of these results are doubtful; see the notes after them.", "values": {"net_doping_per_cm3": [1e+18, 1e+19, 1e+20, 1e+21], "seebeck_coefficient_microvolt_per_K": {"300 K": [-728, -529, -333, -150], "600 K": [-798, -599, -401, -204], "900 K": [-826, -627, -429, -229]}, "seebeck_coefficient_with_scattering_by_density_of_states_microvolt_per_K": {"300 K": [-658, -460, -266, -95], "600 K": [-752, -553, -356, -163], "900 K": [-793, -594, -396, -198]}, "conductivity_over_relaxation_time_1e18_per_ohm_m_s": {"300 K": [0.0066, 0.066, 0.65, 5.6], "600 K": [0.0041, 0.041, 0.4, 3.7], "900 K": [0.0027, 0.027, 0.27, 2.5]}, "fermi_level_above_the_conduction_band_bottom_eV": {"300 K": [-0.16, -0.1, -0.04, 0.04], "600 K": [-0.38, -0.26, -0.14, -0.02], "900 K": [-0.63, -0.45, -0.27, -0.08]}, "conductivity_mass_in_electron_masses": {"300 K": [4.3, 4.3, 4.4, 5.1], "600 K": [6.9, 6.9, 7.0, 7.7], "900 K": [10, 10, 10, 11]}, "seebeck_mass_in_electron_masses": {"300 K": [6.1, 6.1, 6.2, 6.1], "600 K": [5.3, 5.3, 5.2, 5.0], "900 K": [4.4, 4.4, 4.3, 4.1]}, "highest_power_factor_over_relaxation_time_1e10_W_per_m_K2_s": {"300 K": 13, "600 K": 15, "900 K": 13}, "doping_at_that_power_factor_per_cm3": {"300 K": 8e+20, "600 K": 1e+21, "900 K": 1e+21}, "seebeck_coefficient_at_that_power_factor_microvolt_per_K": {"300 K": -170, "600 K": -204, "900 K": -229}, "gap_of_these_bands_eV": 4.66}, "structure": {"cell": {"a": 8.408}, "sites": [["Rb", "8c", 0.25, 0.25, 0.25], ["Ni", "4a", 0, 0, 0], ["F", "24e", 0.2117, 0, 0]], "relaxed_in": "r²SCAN+U (U = 2.4 eV on Ni)", "starting_structure": "a measured one from the Crystallography Open Database"}, "ground_state": {"method": "r²SCAN+U", "program": "dft", "energy_above_hull_meV_per_atom": 0, "magnetic_order": "none"}, "notes_on_the_results": {"notes": ["The bands are r²SCAN's, corrected by a fit to HSE06's own levels at 23 k-points. Near the edges the fit misses a point that is left out of it by about 13 meV, on average.", "The bands have a gap of 4.66 eV, against a gap of 2.57 eV in r²SCAN with spin–orbit coupling.", "Within 0.3 eV of their bottom, the conduction bands have minima at X (3 valleys) and at L (one valley, 0.22 eV higher). Near the valence band's top the fit misses one of HSE06's own levels by 47 meV. Valleys with a barrier of under 15 meV between them count as one.", "The highest power factor is sought among the dopings of 10¹⁷ to 10²¹ per cm³ that give the coefficient the carriers' own sign, and leave the Fermi level within 0.5 eV of the gap. At 600 and 900 K it is still rising at one of those limits."]}, "run_times": {"this_property": ["r²SCAN single point, 2 runs (9 atoms): 5 s (4×4×4 k-mesh) and 5 s (7×7×7 k-mesh) on 4 vCPUs (AMD EPYC).", "r²SCAN single point with band energies, 3 runs (9 atoms, 4×4×4 k-mesh): from 4 s to 5 s (both of those: bands at 11 k-points) on 4 vCPUs (AMD EPYC), summing to 14 s.", "r²SCAN+SOC single point with band energies, 3 runs (9 atoms, 4×4×4 k-mesh): from 12 s (bands at 4 k-points) to 20 s (bands at 20 k-points) on 4 vCPUs (Intel Xeon), summing to 49 s.", "r²SCAN+SOC single point with band energies (9 atoms, 4×4×4 k-mesh, bands at 28 k-points): 6 s on 16 vCPUs (Intel Xeon).", "Gaussian-process model of a hybrid's correction to the bands, 3 runs: 1 to 2 s each on 4 vCPUs (Intel Xeon), summing to 5 s.", "HSE06+SOC single point with band energies (9 atoms, 3×3×3 k-mesh, bands at 19 k-points, light settings): 84 s on 16 vCPUs (Intel Xeon).", "BoltzTraP2, band interpolation and Boltzmann transport (9 atoms, 14 bands, 20 irreducible k-points): 8 s on 4 vCPUs (Intel Xeon).", "BoltzTraP2, band interpolation and search for valleys (9 atoms, 14 bands, 20 irreducible k-points): 3 s on 4 vCPUs (Intel Xeon).", "Together these used 30 vCPU-minutes."]}}